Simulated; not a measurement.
{"formula": "V3Ir2Ga3", "space_group": "P-62m", "property": "magnetic ground state among collinear orders", "method": {"name": "r²SCAN", "program": "dft", "known_error": "On metals of V to Ni other than oxides and halides in our tests, it told rightly whether a magnet has a net moment or is an antiferromagnet in 82 of 96, made strong magnets' net moments 14% too large on average, and gave moments to 13 of 22 that have no magnetic order. Its competing phases and elements may have used any of our builds. Put on one zero, their energies agreed within 0.13 meV per atom in nine of ten, but about one magnetic run in fifty ended in another state."}, "notes": ["The moments are spins alone, and a site's is that within a sphere whose radius is about 0.4 of its atom's shortest bond.", "The values with spin–orbit coupling rest on a further run, with no atom moved and the spins started along c. All the others leave it out.", "Plain r²SCAN's moments in the antiferromagnetic metals that we tested were about right where the measured ones are large, but 1 to 2 μB too high where those are about 2 μB or less. Plain r²SCAN also gives moments, small or large, to many metals that have no magnetic order."], "caution": "Some of these results are doubtful; see the notes after them.", "values": {"magnetic_order": "antiferromagnetic", "kind_of_order_is_decided_in_this_method": true, "net_moment_μB_per_formula_unit": 0.0, "site_moments_μB": {"V": [0.87, -0.87]}, "with_spin_orbit": {"sizes_of_spin_moments_μB": {"V": 0.86}}, "without_it_on_the_same_k_points": {"sizes_of_spin_moments_μB": {"V": 0.85}}, "list_of_orders": [{"order": "the ground state's order (spins opposed in all of the V–V pairs at 2.73 Å, none at 3.80 Å and none at 4.57 Å)", "energy_meV_per_magnetic_atom": -14.2}, {"order": "spins opposed in all of the V–V pairs at 2.73 Å, 2/3 at 3.80 Å and 2/3 at 4.57 Å (0.6 μB on V)", "energy_meV_per_magnetic_atom": -4.7}, {"order": "spins opposed in all of the V–V pairs at 2.73 Å, 2/3 at 3.80 Å and none at 4.57 Å (0.7 μB on V)", "energy_meV_per_magnetic_atom": -4.6}, {"order": "spins opposed in none of the V–V pairs at 2.73 Å, 2/3 at 3.80 Å and 2/3 at 4.57 Å (0.3 to 0.8 μB on V)", "energy_meV_per_magnetic_atom": -1.6}, {"order": "parallel spins (0.2 μB on V)", "energy_meV_per_magnetic_atom": 0}]}, "structure": {"cell": {"a": 7.011, "c": 2.745}, "sites": [["V", "3f", 0.3788, 0, 0], ["Ir", "2d", "1/3", "2/3", 0.5], ["Ga", "3g", 0.758, 0, 0.5]], "relaxed_in": "r²SCAN", "starting_structure": "a calculated one from the Alexandria database"}, "ground_state": {"method": "r²SCAN", "program": "dft", "energy_above_hull_meV_per_atom": 89}, "notes_on_the_results": {"notes": ["By their coarse meshes of k-points, the list's energies can be several meV off.", "Spins are opposed in all of the V–V pairs at 2.74 Å and in none at 3.80 Å. The spins form alternating (001) layers, 2.7 Å apart.", "This is the lowest state found from eight collinear starts. The list's distances and energies, per V, are from rougher runs with fewer k-points, on the structure relaxed from parallel spins. With the two compared states relaxed and with the full k-points, this state lies 19.4 meV per V below parallel spins. The list leaves out the state without moments, which lies at +0.9."]}}